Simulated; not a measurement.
{"formula": "Gd2GeB2O8", "space_group": "Pbcn", "property": "orbital make-up of the electronic states", "method": {"name": "r²SCAN, with Löwdin's projections of the states", "program": "our DFT code", "known_error": "In our tests on 61 crystals, our DFT code and VASP agreed within 0.05 eV on a centre and 1 point on a share nine times in ten, but another choice of orbitals often changes a share by 10 to 60% of itself, and typically moves a centre by 0.1 eV, or by 0.3 for an early metal's d and 0.7 for a metal's p."}, "notes": ["Our DFT code projects the states on free atoms' orbitals, made orthogonal by Löwdin's method, and our own script averages over energy, so counts and shares are approximate.", "A shell's centre is the mean energy of the middle 80% of its filled states, over all its element's atoms, and its marks are the means around their 10% and 90% points. Its count includes its share of the bonds, so a formally empty shell has one too.", "What a shell has below the lowest energy that is counted, as in the 2s bands of N, O and F, is left out, so its count can be short.", "r²SCAN puts Gd's filled 4f states about 3 eV too high, and its empty ones too low.", "Energies are from the valence-band top, and states are counted down to −12 eV, or −17 for Ge 4s. A shell may have gaps between its marks, so its centre is a mean and needn't be a level. Weight in a distant band can pull a mark far out, and the centre too.", "The shares of the highest filled and the lowest empty state are means over any states that are degenerate with them. Those within 0.3 eV can differ, since a flatter band nearby can outweigh that state.", "The rest of the states lies in shells that aren't named, such as most elements' outer s, or in no orbital, as between the atoms. Most metals' empty p shells aren't projected on, so their neighbours' counts and shares take in part of that weight.", "The d shell of Gd is wide enough to take in part of the neighbours' states, so its weight in the filled states can be too high.", "These states are calculated without spin–orbit coupling, which would split Gd 4f.", "The remaining notes are on the crystal's structure and ground state.", "The gap in r²SCAN is typically 20 to 30% too narrow, by our tests.", "r²SCAN can choose the wrong magnetic order, or give one to a crystal that really has none."], "caution": "The crystal's structure or ground state is in some doubt; see the notes after the results.", "values": {"filled_shells": {"Gd 5d": {"electrons_per_atom": 1.1, "centre_eV": -2.55, "lower_mark_eV": -5.3, "upper_mark_eV": -0.7}, "Gd 4f": {"electrons_per_atom": 7.1, "centre_eV": -2.12, "lower_mark_eV": -2.4, "upper_mark_eV": -1.6}, "Ge 4s": {"electrons_per_atom": 0.6, "centre_eV": -7.13, "lower_mark_eV": -10.3, "upper_mark_eV": -4.4}, "Ge 4p": {"electrons_per_atom": 1.0, "centre_eV": -3.99, "lower_mark_eV": -6.2, "upper_mark_eV": -2.0}, "B 2p": {"electrons_per_atom": 1.0, "centre_eV": -5.05, "lower_mark_eV": -7.3, "upper_mark_eV": -2.6}, "O 2p": {"electrons_per_atom": 4.9, "centre_eV": -2.44, "lower_mark_eV": -6.0, "upper_mark_eV": -0.4}}, "shares_within_0.3_eV_of_the_valence_band_top_percent": {"O 2p": 91, "Gd 4f": 4, "Gd 5d": 2, "the rest": 2}, "shares_within_0.3_eV_of_the_conduction_band_bottom_percent": {"Gd 4f": 97, "Gd 5d": 1, "O 2p": 1, "the rest": 1}, "shares_of_the_highest_filled_state_percent": {"O 2p": 94, "Gd 4f": 4, "Gd 5d": 1, "the rest": 1}, "shares_of_the_lowest_empty_state_percent": {"Gd 4f": 98, "Gd 5d": 1, "the rest": 1}}, "structure": {"cell": {"a": 13.518, "b": 4.421, "c": 9.337}, "sites": [["Gd", "8d", 0.1401, 0.0414, 0.0257], ["Ge", "4c", 0, 0.5748, 0.25], ["B", "8d", 0.2003, 0.4692, 0.2965], ["O", "8d", 0.0045, 0.2033, 0.9019], ["O", "8d", 0.1067, 0.343, 0.2327], ["O", "8d", 0.1922, 0.4622, 0.45], ["O", "8d", 0.2159, 0.2178, 0.7413]], "relaxed_in": "r²SCAN", "starting_structure": "a measured one from the Crystallography Open Database"}, "ground_state": {"method": "r²SCAN", "program": "our DFT code", "energy_above_hull_meV_per_atom": 0, "magnetic_order": "antiferromagnetic", "kind_of_order_is_decided_in_this_method": false}, "notes_on_the_results": {"notes": ["The remaining notes are on the crystal's structure and ground state.", "The magnetic order is undecided, since the lowest states are too close to rank with confidence.", "The gap depends on the order: in r²SCAN and on the same k-points, another state, with a net moment of 3.5 μB per formula unit, has a gap that is 0.06 eV narrower."]}, "run_times": {"this_property": ["Our DFT code, r²SCAN single point with density of states (52 atoms, 54 k-points, 312-point k-mesh for the density of states, spin-polarised): 16 min on 16 vCPUs (AMD EPYC)."]}}